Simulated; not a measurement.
{"formula": "MgCdSn2As4", "space_group": "I-4", "property": "Seebeck coefficient against doping and temperature", "of": {"carriers": "electrons"}, "method": {"name": "Boltzmann equation at a constant relaxation time, on r²SCAN's bands with spin–orbit coupling and without rVV10", "program": "The DFT code and BoltzTraP2 26.3.1", "known_error": "In our tests on 18 doped crystals with gaps under 1 eV in r²SCAN, it missed 76 measured coefficients by 24 μV/K in the median, and nine in ten by under 100."}, "notes": ["BoltzTraP2 interpolated the bands from 182 k-points that symmetry leaves distinct, and misses further points near the edges by about 3 meV.", "The undoped values hang on the gap, and the coefficient above all on the assumption that electrons and holes have the same relaxation time. At 300 and 600 K they hold only for a perfect crystal, since a real one's defects can outnumber so few carriers. At 300 K the coefficient can be tens of μV/K off, since the sums count no state over 18 kT from the Fermi level.", "Each mass is that of one parabolic band with as many electrons and the same conductivity or Seebeck coefficient. Those are of the electrons alone, and count the undoped crystal's own among them.", "The values without an axis are for grains of all orientations side by side.", "While one sign of carrier conducts, the coefficient depends on how the relaxation time changes with energy, and not on its length. The second set of values has scattering in proportion to the density of states, which in doped crystals missed measurements by more, nearly always falling short, and sometimes had the wrong sign.", "Doping only moves the Fermi level in the static crystal's bands, which is crude at 10²¹ per cm³. Phonon drag and polarons are left out, and whether the crystal can be so doped or so heated isn't calculated."], "caution": "Some of these results are doubtful; see the notes after them.", "values": {"net_doping_per_cm3": [1e+18, 1e+19, 1e+20, 1e+21], "seebeck_coefficient_microvolt_per_K": {"300 K": [-140, -45, null, null], "600 K": [-227, -90, null, null], "900 K": [-239, -134, null, null]}, "seebeck_coefficient_with_scattering_by_density_of_states_microvolt_per_K": {"300 K": [-86, -9, null, null], "600 K": [-157, -27, null, null], "900 K": [-190, -53, null, null]}, "seebeck_coefficient_by_axis_microvolt_per_K": {"a": {"300 K": [-141, -46, null, null], "600 K": [-228, -91, null, null], "900 K": [-241, -135, null, null]}, "c": {"300 K": [-139, -44, null, null], "600 K": [-226, -88, null, null], "900 K": [-236, -131, null, null]}}, "conductivity_over_relaxation_time_1e18_per_ohm_m_s": {"300 K": [0.43, 2.9, null, null], "600 K": [0.37, 2.7, null, null], "900 K": [0.41, 2.5, null, null]}, "conductivity_over_relaxation_time_by_axis_1e18_per_ohm_m_s": {"a": {"300 K": [0.43, 2.9, null, null], "600 K": [0.37, 2.7, null, null], "900 K": [0.41, 2.5, null, null]}, "c": {"300 K": [0.43, 2.9, null, null], "600 K": [0.37, 2.7, null, null], "900 K": [0.41, 2.4, null, null]}}, "undoped_seebeck_coefficient_microvolt_per_K": {"300 K": -658, "600 K": -319, "900 K": -202}, "undoped_seebeck_coefficient_with_scattering_by_density_of_states_microvolt_per_K": {"300 K": -815, "600 K": -389, "900 K": -246}, "undoped_seebeck_coefficient_by_axis_microvolt_per_K": {"a": {"300 K": -672, "600 K": -323, "900 K": -206}, "c": {"300 K": -630, "600 K": -312, "900 K": -195}}, "undoped_conductivity_over_relaxation_time_1e18_per_ohm_m_s": {"300 K": 6.5e-05, "600 K": 0.025, "900 K": 0.23}, "undoped_conductivity_over_relaxation_time_by_axis_1e18_per_ohm_m_s": {"a": {"300 K": 6.4e-05, "600 K": 0.025, "900 K": 0.23}, "c": {"300 K": 6.7e-05, "600 K": 0.025, "900 K": 0.23}}, "undoped_carriers_of_each_sign_per_cm3": {"300 K": 120000000000000.0, "600 K": 5.7e+16, "900 K": 6.3e+17}, "fermi_level_above_the_conduction_band_bottom_eV": {"300 K": [0.05, 0.23, null, null], "600 K": [0.01, 0.22, null, null], "900 K": [-0.03, 0.18, null, null]}, "conductivity_mass_in_electron_masses": {"300 K": [0.066, 0.098, null, null], "600 K": [0.077, 0.1, null, null], "900 K": [0.092, 0.11, null, null]}, "seebeck_mass_in_electron_masses": {"300 K": [0.055, 0.071, null, null], "600 K": [0.061, 0.074, null, null], "900 K": [0.069, 0.081, null, null]}, "highest_power_factor_over_relaxation_time_1e10_W_per_m_K2_s": {"300 K": 0.84, "600 K": 2.3, "900 K": 6.3}, "doping_at_that_power_factor_per_cm3": {"300 K": 1e+18, "600 K": 4e+18, "900 K": 7e+19}, "seebeck_coefficient_at_that_power_factor_microvolt_per_K": {"300 K": -138, "600 K": -130, "900 K": -82}, "with_a_coefficient_of_at_least_100_microvolt_per_K": {"highest_power_factor_over_relaxation_time_1e10_W_per_m_K2_s": {"900 K": 4.6}, "doping_at_that_power_factor_per_cm3": {"900 K": 2e+19}, "seebeck_coefficient_at_that_power_factor_microvolt_per_K": {"900 K": -101}}, "gap_of_these_bands_eV": 0.49}, "structure": {"cell": {"a": 6.094, "c": 11.909}, "sites": [["Mg", "2a", 0, 0, 0], ["Cd", "2c", 0, 0.5, 0.25], ["Sn", "2b", 0, 0, 0.5], ["Sn", "2d", 0, 0.5, 0.75], ["As", "8g", 0.2469, 0.2521, 0.8765]], "relaxed_in": "r²SCAN+rVV10", "starting_structure": "a calculated one from the Open Quantum Materials Database"}, "ground_state": {"method": "r²SCAN+rVV10", "program": "dft", "energy_above_hull_meV_per_atom": 0, "magnetic_order": "none"}, "notes_on_the_results": {"notes": ["The undoped crystal's own electrons and holes change the coefficient by 10 μV/K or more up to 10¹⁸ per cm³ at 900 K, and the second set's often at heavier doping and lower temperature too. Those values hang on the gap, and on giving electrons and holes the same relaxation time. r²SCAN usually makes a gap too narrow. HSE06 gives these bands a gap of 0.80 eV.", "The bands have a gap of 0.49 eV, against a gap of 0.57 eV without spin–orbit coupling.", "Within 0.3 eV of their bottom, the conduction bands have minima at Γ (one valley).", "A null Seebeck coefficient at one doping is where the Fermi level would lie over 0.5 eV beyond the gap, which wasn't calculated.", "The highest power factor is sought among the dopings of 10¹⁷ to 10²¹ per cm³ that give the coefficient the carriers' own sign, and leave the Fermi level within 0.5 eV of the gap. At 900 K it is still rising at one of those limits. At 900 K its coefficient is under 100 μV/K in size, so the carriers' own conduction of heat would leave a poor thermoelectric.", "The remaining notes are on the crystal's structure and ground state.", "At its size, the gap in r²SCAN+rVV10 is typically 20 to 40% too narrow, by our tests, and can be under half the real one."]}, "run_times": {"this_property": ["r²SCAN single point, 2 runs (8 atoms): 11 s (4×4×4 k-mesh) and 19 s (200 k-points) on 4 vCPUs (AMD EPYC).", "r²SCAN single point with band energies, 2 runs (8 atoms, 5×5×5 k-mesh): 12 s (bands at 3 k-points) and 30 s (bands at 97 k-points) on 4 vCPUs (AMD EPYC).", "r²SCAN+SOC single point with band energies, 4 runs (8 atoms, 5×5×5 k-mesh): from 21 s (bands at 21 k-points) to 38 s (bands at 80 k-points) on 16 vCPUs (AMD EPYC), summing to 2.1 min.", "BoltzTraP2, band interpolation and Boltzmann transport (8 atoms, 12 bands, 182 irreducible k-points): 14 s on 4 vCPUs (AMD EPYC).", "BoltzTraP2, band interpolation and search for valleys (8 atoms, 12 bands, 182 irreducible k-points): 11 s on 4 vCPUs (AMD EPYC).", "Together these used 40 vCPU-minutes."]}}